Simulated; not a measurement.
{"formula": "UO2(H2PO2)2·H2O", "space_group": "P2_1/c", "property": "effective masses", "method": {"name": "r²SCAN+rVV10 without spin–orbit coupling or phonons, as the bare bands' conductivity masses, averaged over each edge's carriers at 300 K", "program": "The DFT code and BoltzTraP2 26.3.1"}, "notes": ["A carrier's mass is the harmonic mean over directions.", "The distance to the next band is the least at one k-point, among the states within 0.1 eV of the edge.", "A density-of-states mass gives the effective density of states at 300 K, and can lie under the conductivity mass where a band isn't parabolic.", "Values are capped at 50 mₑ. A heavier mass is only rough, and the interpolation's noise can make it far too light.", "In reality an actinide's 5f bands are much changed by spin–orbit coupling and by correlation, which are left out, so the figures for any edge that is made of them are only a rough guide.", "Coordinates of k are in the reciprocal axes of the conventional cell.", "The remaining notes are on the crystal's structure and ground state.", "Where empty 5f levels set the gap, that in r²SCAN+rVV10 can be far narrower than a hybrid functional's, and we haven't tested it against measurement.", "With spin–orbit coupling a gap in r²SCAN+rVV10 is usually too narrow, so it needn't be nearer the real one than the gap without."], "caution": "Some of these results are doubtful; see the notes after them.", "values": {"electron_mass_mₑ": "over 50", "electron_masses_by_direction_mₑ": {"along b": "over 50", "at 18° from c": "over 50", "at 18° from the normal to the bc plane": "over 50"}, "electron_density_of_states_mass_mₑ": 49, "effective_density_of_conduction_states_at_300_K_per_cm3": 8.6e+21, "conduction_bottom_at": "zone-boundary point k = (0.5, 0, 0)", "distance_to_the_next_conduction_band_eV": 0.0, "hole_mass_mₑ": 4.5, "hole_masses_by_direction_mₑ": {"at 5° from the normal to the ab plane": 3.3, "along b": 5.3, "at 5° from a": 6.0}, "hole_density_of_states_mass_mₑ": 3.6, "effective_density_of_valence_states_at_300_K_per_cm3": 1.7e+20, "valence_top_at": "Γ", "distance_to_the_next_valence_band_eV": 0.01}, "structure": {"cell": {"a": 7.597, "b": 9.193, "c": 12.92, "beta": 123.81}, "sites": [["U", "4e", 0.2234, 0.2269, 0.4344], ["H", "4e", 0.1368, -0.0053, 0.2344], ["H", "4e", 0.1966, 0.7341, 0.909], ["H", "4e", 0.1753, 0.1438, 0.1881], ["H", "4e", 0.2675, 0.6431, 0.0881], ["H", "4e", 0.2942, 0.5885, 0.31], ["H", "4e", 0.4826, 0.01, 0.7419], ["P", "4e", 0.1091, 0.6507, 0.96], ["P", "4e", 0.4626, 0.0072, 0.8436], ["O", "4e", 0.0195, 0.6869, 0.6842], ["O", "4e", 0.0587, 0.0015, 0.4044], ["O", "4e", 0.0826, 0.2321, 0.5603], ["O", "4e", 0.2042, 0.0899, 0.2615], ["O", "4e", 0.3345, 0.0539, 0.0436], ["O", "4e", 0.4076, 0.1596, 0.8613], ["O", "4e", 0.4631, 0.1446, 0.5554]], "relaxed_in": "r²SCAN+rVV10", "starting_structure": "a calculated one from the Materials Project"}, "ground_state": {"method": "r²SCAN+rVV10", "program": "dft", "energy_above_hull_meV_per_atom": 123, "magnetic_order": "none"}, "notes_on_the_results": {"notes": ["The conduction band comes within 0.02 eV of its bottom at Γ too.", "Electrons, whose edge lies at the zone-boundary point k = (0.5, 0, 0): 930 mₑ along b, 1100 at 18° from c and 2400 at 18° from the normal to the bc plane, with a harmonic mean of 1300. Their band comes within 0.02 eV of that edge at Γ, where the gap counts as direct. Their density-of-states mass, with all bands and valleys, is 49.1 mₑ. At the edge's own wavevector, the next band lies 0.01 eV higher. Among the states within 0.1 eV of the edge, that vertical distance falls to zero.", "With spin–orbit coupling the valence top is at a point near k = (0, 0.17, 0), so the holes' masses may differ from these.", "The remaining notes are on the crystal's structure and ground state.", "The ground state's band edges weren't searched for again with spin–orbit coupling, so its gap with that may be too wide."], "on_the_method": {"known_error": "We have no test on bands as narrow as its electrons' and holes', whose masses depend strongly on the functional, and whose real carriers often hop as small polarons."}}, "run_times": {"this_property": ["r²SCAN+rVV10 single point with band energies, 5 runs (64 atoms, 12 k-points): from 18 s (bands at 26 k-points) to 1.8 min (bands at 320 k-points) on 16 vCPUs (AMD EPYC), summing to 5.3 min.", "BoltzTraP2, band interpolation and Boltzmann transport (64 atoms, 26 bands, 223 irreducible k-points): 5 s on 4 vCPUs (AMD EPYC).", "Together these used 85 vCPU-minutes."]}}